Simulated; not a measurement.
{"formula": "Sr3Al2WO9", "space_group": "P-3m1", "property": "large polarons", "method": {"name": "r²SCAN, by Fröhlich's model and Feynman's solution of it, from the band masses, the Born charges and the vibrations at Γ", "program": "dft", "known_error": "In our tests on six simple semiconductors and halides, the electrons' coupling lay within 20% of the value that follows from measurements in five (listed by Devreese, arXiv:cond-mat/0004497) and was half of it in CuCl (whose measured phonon we took from memory), and holes, edges of d or f bands and compounds of Pb, Bi or Po weren't tested."}, "notes": ["Spin–orbit coupling is left out. Where an edge is made of the levels of W, other than s levels, it can change that carrier's mass severalfold, and the other values change with the mass.", "Masses are in electron masses, at the polar phonons' energy from each band edge, and α is the Fröhlich coupling. The model leaves out short-range forces, which can trap a carrier whatever its α.", "The remaining notes are on the crystal's structure and ground state.", "The gap in r²SCAN is typically 20 to 30% too narrow, by our tests.", "With spin–orbit coupling a gap in r²SCAN is usually too narrow, so it needn't be nearer the real one than the gap without."], "values": {"electron_frohlich_coupling": 3.1, "electron_polaron_binding_meV": 248, "electron_polaron_mass_m_e": 3.3, "hole_frohlich_coupling": 3.31, "hole_polaron_binding_meV": 267, "hole_polaron_mass_m_e": 4.1, "mean_longitudinal_polar_phonon_meV": 77}, "structure": {"cell": {"a": 5.426, "c": 6.684}, "sites": [["Sr", "1a", 0, 0, 0], ["Sr", "2d", "1/3", "2/3", 0.3143], ["Al", "2d", "1/3", "2/3", 0.8522], ["W", "1b", 0, 0, 0.5], ["O", "3e", 0.5, 0, 0], ["O", "6i", 0.1669, 0.8331, 0.6651]], "relaxed_in": "r²SCAN", "starting_structure": "a calculated one from the Alexandria database"}, "ground_state": {"method": "r²SCAN", "program": "dft", "energy_above_hull_meV_per_atom": 0, "magnetic_order": "none"}, "notes_on_the_results": {"notes": ["ε∞ is 4.18 and ε₀ is 22.2, and 1/ε∞ − 1/ε₀, as a mean over directions, is 0.194. The longitudinal polar modes that screen most lie between 67 and 97 meV.", "Electrons, at Γ: the conductivity mass is 1.7, and α uses ⟨√m⟩² = 1.4. Summed over the polar modes, α is 3.10, and with a mean phonon of 77 meV the length √(ħ/2mω) is 6.0 Å. The polaron is bound by 248 meV, and its mass is 3.3. So heavy a carrier, with so short a length, may really be a small polaron, which this model doesn't describe. Another valley at L, 0.09 eV further from the gap, is left out.", "Holes, at A: the conductivity mass is 1.7, and α uses ⟨√m⟩² = 1.6. Summed over the polar modes, α is 3.31, and with a mean phonon of 77 meV the length √(ħ/2mω) is 5.6 Å. The polaron is bound by 267 meV, and its mass is 4.1. With the band's anisotropy, the coupling adds to the polaron's mass, to first order, as α = 3.96 would in a round band. By direction and band, the masses run from about 0.89 to 8.2 or more, so one mass stands for them only roughly. So heavy a carrier, with so short a length, may really be a small polaron, which this model doesn't describe. The band is no ellipsoid, and by a rough estimate its warping could change the polaron's mass by a tenth to a fifth.", "Each band within 0.12 eV of an edge is calculated out to 0.4 Å⁻¹ from it, and interpolated smoothly between the calculated directions. The conductivity mass is from the carriers' mean squared speed in those bands, by Boltzmann's weights. Their kT is set to two fifths of the phonons' energy, so that a parabolic band's current would be carried at that energy.", "For the coupling and the range of masses, a band is taken as a parabola in each direction, which understates α and the polaron's mass where it flattens further out. Where it doesn't reach the phonons' energy, the parabola is fitted where it comes nearest to that, and is rough. In the coupling, a split-off band counts by its Boltzmann factor at 300 K, or is left out if it's over 0.04 eV away and flat in some direction. A polaron's mass is the conductivity mass times the factor that Feynman's whole solution gives for the ellipsoid that best fits its band."]}, "run_times": {"this_property": ["r²SCAN DFPT Γ-point phonons, permittivity and Born charges with their ground state (15 atoms, 100 k-points, further k-points of its own for the field's response): 24 s on 16 vCPUs (AMD EPYC).", "r²SCAN single point with band energies, 5 runs (15 atoms, 72 k-points): from 6 s (bands at 7 k-points) to 15 s (bands at 56 k-points) on 4 vCPUs (AMD EPYC), summing to 48 s.", "r²SCAN single point with band energies (15 atoms, 72 k-points, bands at 338 k-points): 37 s on 4 vCPUs (Intel Xeon).", "Together these used 12 vCPU-minutes."]}}